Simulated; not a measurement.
{"formula": "Ni3Pt7Cu2", "space_group": "Fmmm", "property": "magnetic ground state among collinear orders", "method": {"name": "r²SCAN", "program": "dft", "known_error": "On metals of V to Ni other than oxides and halides in our tests, it told rightly whether a magnet has a net moment or is an antiferromagnet in 82 of 96, made strong magnets' net moments 14% too large on average, and gave moments to 13 of 22 that have no magnetic order. Its competing phases and elements may have used any of our builds. Put on one zero, their energies agreed within 0.13 meV per atom in nine of ten, but about one magnetic run in fifty ended in another state."}, "notes": ["The moments are spins alone, and a site's is that within a sphere whose radius is about 0.4 of its atom's shortest bond.", "A label such as Ni1 counts that element's sites, in the structure's order.", "The values with spin–orbit coupling rest on a further run, with no atom moved and the spins started along c. All the others leave it out.", "Moments that are too large can reverse the polarisation's sign, as they do in iron.", "In our tests r²SCAN made most magnetic metals' net moments too large, a few by over half. A weak moment can be several times too large, and even a large one may not be real."], "caution": "Some of these results are doubtful; see the notes after them.", "structure": {"cell": {"a": 5.45, "b": 7.354, "c": 16.383}, "sites": [["Ni", "4a", 0, 0, 0], ["Ni", "8i", 0, 0, 0.3321], ["Pt", "4b", 0, 0, 0.5], ["Pt", "8f", 0.25, 0.25, 0.25], ["Pt", "16j", 0.25, 0.25, 0.086], ["Cu", "8i", 0, 0, 0.1684]], "relaxed_in": "r²SCAN", "starting_structure": "a calculated one from the Alexandria database"}, "values": {"magnetic_order": "ferromagnetic", "kind_of_order_is_decided_in_this_method": true, "net_moment_μB_per_formula_unit": 4.31, "magnetisation_T": 0.31, "site_moments_μB": {"Ni1": 1.07, "Ni2": 0.97, "Pt1": 0.06, "Pt2": 0.25, "Pt3": 0.23, "Cu": 0.04}, "spin_polarisation_at_fermi_level_percent": -35, "with_spin_orbit": {"sizes_of_spin_moments_μB": {"Ni": {"from": 0.93, "to": 1.05}, "Pt": {"from": 0.05, "to": 0.24}}, "net_spin_moment_μB_per_formula_unit": 4.12}, "without_it_on_the_same_k_points": {"sizes_of_spin_moments_μB": {"Ni": {"from": 0.96, "to": 1.08}, "Pt": {"from": 0.05, "to": 0.25}}, "net_spin_moment_μB_per_formula_unit": 4.26}, "list_of_orders": [{"order": "parallel spins", "energy_meV_per_magnetic_atom": 0}, {"order": "spins opposed in none of the Ni2–Ni2 pairs at 3.83 Å, none of the Ni1–Ni2 pairs at 3.87 Å and half of the Ni2–Ni2 pairs at 4.56 Å", "energy_meV_per_magnetic_atom": 27}, {"order": "spins opposed in all of the Ni2–Ni2 pairs at 3.83 Å, none of the Ni1–Ni2 pairs at 3.87 Å and all of the Ni2–Ni2 pairs at 4.56 Å", "energy_meV_per_magnetic_atom": 41}]}, "ground_state": {"method": "r²SCAN", "program": "dft", "energy_above_hull_meV_per_atom": 26}, "notes_on_the_results": {"notes": ["By their coarse meshes of k-points, the list's energies can be several meV off.", "The polarisation is averaged over about 0.1 eV, and is negative since it favours the minority spin.", "This is the lowest state found from 13 collinear starts. The list's distances and energies, per Ni, are from rougher runs with fewer k-points, on the structure relaxed from parallel spins. With the two compared states relaxed and with the full k-points, the best other state of short period (spins opposed in none of the Ni2–Ni2 pairs at 3.83 Å, none of Ni1–Ni2 at 3.87 Å and all of Ni2–Ni2 at 4.56 Å) lies 48 meV per Ni higher. An order that turns over less often, as with two layers up and two down, or unevenly, as with one spin in four, lies closer to parallel spins, at +27 meV per Ni with the full k-points, but isn't counted as the best other state. At least one more order whose period is longer than the shortest in its direction lies closer too, and isn't counted either. The list leaves out further states, from +50 up."]}}